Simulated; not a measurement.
{"property": "binding of a point defect to a dislocation", "host": "Si", "host_structure": "diamond-cubic", "dislocation": "perfect screw dislocation", "burgers_vector": "1/2⟨110⟩, 3.85 Å long", "line": "⟨110⟩", "form": "glide set, reconstructed with a double period, which in r²SCAN lies 0.08 eV/Å above the lowest form found", "defect": "interstitial Ca", "series": ["Interstitials at the perfect screw dislocation (glide set) in Si, by defect", "Interstitial Ca at the dislocations of Si, by dislocation", "Interstitial Ca at the perfect screw dislocation (glide set) in diamond-cubic elements, by host"], "definition": "The defect's energy in the perfect crystal less that at its best place found at the core, each over the same cell without it, so that a positive value means attraction. The defect is defined by the atoms added and removed, and may take any shape. The main value has the Fermi level at the middle of each method's own gap, and on each side the charge that HSE06 makes stable there, among those found. The cores' own bands keep their filling.", "cell": "A periodic cell of 576 atoms, 15.4 Å long along the line, has two straight dislocations of opposite sign. Each lies 19 Å from the nearest other, and the cell was strained to cancel its mean stress, except along the line. They were begun undissociated, and the cell is too small for widely split partials. One dislocation takes the defect.", "method": "Plane-wave PAW DFT in our DFT code, at 0 K, with no vibrations or spin–orbit coupling. Every run has a cutoff of 330 eV (the middle of its fade, and below the program's default for many elements) and Gaussian smearing of 0.01 eV. r²SCAN relaxed the structures, at its own lattice. The values in HSE06 and a dielectric-dependent r²SCAN hybrid (8.5% exact exchange, which is 1/ε∞ in r²SCAN) are single points on those. Each supercell's energy follows our DFT code's search for lower electronic states, magnetic ones included. The reference is a perfect supercell of 576 atoms with the same length along the line. Forces are under 0.02 eV/Å, at the k-point (¼, ¼, ¼). Charged cells have Kumagai and Oba's correction, with r²SCAN's static permittivity (a mean of 11.7), and the two cells are aligned by the potential at the atoms farthest from the cores. A charge counts only where our own test finds its carriers bound to the defect, and not spread through the cell or along a core. A carrier that only a hybrid's own relaxation would trap is missed.", "search": "At the core the learned potential PET-MAD made 96 relaxations, from unlike hollows and other places and from random leaps. At each charge of the main search another learned potential relaxed 76 starts. In 136 more in all, the interstitial had changed places with a near atom. DFT relaxed 12 structures: the lowest of those, and at other charges its own lowest. The perfect crystal was searched likewise, with 7 in DFT.", "known_errors": "This kind of calculation missed its small check against measurements. In Si, r²SCAN binds neutral O 44% and neutral B 90% more strongly than measured, and neutral Au 53% more weakly, though measurements average over sites. A weaker check of sites, mostly against images of nitride alloys, passed with 9 of 10: in eight cases in GaN, AlN and diamond (four from one experiment) r²SCAN puts the solute on the observed side of the core, as its size alone would, and in GaN it picks the dislocation that gathers more Al, but not the one that gathers more Mg. Binding energies in other hosts, and the charge levels, are unchecked. In 15 repeats, a cell with 1.8 times the atoms changed r²SCAN's binding by 0.025 eV (3%) on average, and by up to 0.08 eV (20%) for a charged dopant in GaAs. In 5, a longer line changed it by 0.016 eV (1%) on average. In 29 random cases, two searches from different seeds, one twice as wide and neither with exchanges of atoms, gave main values within 0.05 eV in 25. For a vacancy and an interstitial in SiC they differed by 0.6 and 0.7 eV (19 and 66%). In 6 cases the energy at some charge differed by over 0.1 eV, so the other charges and the levels are less sure. On 67 bindings in 14 semiconductors, r²SCAN in VASP differed by 0.024 eV (2%) on average, and at most by 0.18 eV (43%), for Cu in InP. That leaves out five in which VASP ended in another spin state, and those in which it gave no value. In 58 tests of r²SCAN, PBEsol and RPBE on small cells, these settings gave forces within 0.5% of those at 600 eV with the default cores.", "charge": {"at_the_core": 1, "in_the_perfect_crystal": 2}, "binding_energy_eV": {"r²SCAN": 2.28, "HSE06": 2.13, "dielectric-dependent r²SCAN hybrid": 2.27}, "agreement": "All find attraction. They span 0.15 eV, or 7% of their mean size.", "by_charge": {"+2": {"r²SCAN at the core": "11 Si at 2.80–3.40 Å, 0.0 μB", "r²SCAN in the perfect crystal": "10 Si at 2.58–2.84 Å, 0.0 μB", "binding_eV": {"r²SCAN": 2.09, "HSE06": 2.04}}, "+1": {"r²SCAN at the core": "11 Si at 2.83–3.51 Å, 1.0 μB", "r²SCAN in the perfect crystal": "10 Si at 2.57–2.84 Å, 1.0 μB", "binding_eV": {"r²SCAN": 2.46, "HSE06": 2.47}}, "0": {"r²SCAN at the core": "11 Si at 2.81–3.41 Å, 0.0 μB", "r²SCAN in the perfect crystal": "8 Si at 2.75–3.09 Å, 0.0 μB, and metastable, as freeing carriers to a band gains 0.30 eV"}, "−2": {"r²SCAN at the core": "leaves electrons in a band", "r²SCAN in the perfect crystal": "not calculated"}}, "charge_levels": {"about": "Transitions between the charges that count, in eV above the perfect crystal's valence edge, so with no shallow, hydrogen-like ones. HSE06 has only the charges that r²SCAN makes stable in or near its gap, at the core or in the crystal. The core's are given only within the window in which the clean core stays neutral, as judged by the clean array's bands and by opening a bond to trap two carriers.", "r²SCAN": {"crystal's_gap": 0.77, "in_the_perfect_crystal": {"+2/+1": 0.57}, "window": [0.21, 0.57], "at_the_core": {"+1/0": 0.43}, "binding_eV_with_the_Fermi_level_at_the_window's_ends": [2.11, 2.61]}, "HSE06": {"crystal's_gap": 1.15, "in_the_perfect_crystal": {"+2/+1": 0.92}, "window": [0.22, 0.95], "at_the_core": {"+2/+1": 0.49}, "binding_eV_with_the_Fermi_level_at_the_window's_ends": [2.04, 2.47]}}, "by_place": {"about": "r²SCAN's binding at each unlike place that it relaxed, with the charge +2 there and in the perfect crystal.", "columns": ["x from the core's middle (Å)", "y", "the clean site's volume (% over the crystal's)", "nearest atoms", "binding (eV)"], "rows": [[1.2, -0.9, 3.6, "11 Si at 2.80–3.40 Å", 2.09], [0.3, 1.5, 3.4, "10 Si at 2.69–3.21 Å", 1.65], [3.7, 1.4, 0.7, "10 Si at 2.69–3.35 Å", 1.46]]}, "structures_in_r²SCAN": {"about": "Of the main states. Atoms are given in Å from the guest, with z along the line, and at the core y normal to {111}. The crystal's nearest neighbours are 2.36 Å apart. An interstitial's clean site is the six nearest atoms of the clean cell. A Löwdin charge depends on its basis, and suits only a comparison of the two places.", "clean_core": {"period_ang": 7.7, "in_7.70_ang_of_line": {"rings_of_3_4_5_or_7_atoms": {"5": 4, "7": 8}, "atoms_without_their_four_usual_neighbours": {}}, "shortest_and_longest_bonds_ang": {"Si–Si": [2.29, 2.52]}, "least_and_greatest_bond_angle_deg": [92, 126]}, "at_the_core": {"ang_from_the_core's_middle": 1.4, "clean_site's_Voronoi_volume_percent_over_the_crystal's": 4.7, "electron's_potential_energy_at_the_clean_site_over_the_far_atoms'_eV": -0.14, "nearest_atoms": "11 Si at 2.83–3.51 Å", "host_atoms_that_moved_over_0.3_bonds": 0, "Lowdin_charge_e": 1.74, "moment_added_to_the_cell_muB": 1.0, "guest's_Hirshfeld_moment_muB": 0.07, "charge_correction_eV": 0.07, "atoms": ["Ca 0.00 0.00 0.00", "Si -0.49 -2.10 1.83", "Si 1.80 1.21 -1.83", "Si -1.92 1.45 -1.53", "Si -2.00 1.33 1.53", "Si -0.33 0.30 -2.83", "Si -0.38 0.22 2.83", "Si 2.85 0.38 0.22", "Si 0.65 -2.81 -0.22", "Si -0.44 -2.04 -2.33", "Si 1.76 1.15 2.33", "Si 2.88 -2.00 -0.01", "Si -2.69 -2.71 1.06", "Si 1.62 3.49 -1.06"]}, "in_the_perfect_crystal": {"nearest_atoms": "10 Si at 2.58–2.84 Å", "host_atoms_that_moved_over_0.3_bonds": 0, "Lowdin_charge_e": 1.78, "moment_added_to_the_cell_muB": 0.0, "charge_correction_eV": 0.28, "atoms": ["Ca 0.00 0.00 0.00", "Si 1.22 -0.86 2.10", "Si 1.22 -0.86 -2.10", "Si 0.00 2.58 0.00", "Si -2.43 -0.86 0.00", "Si -2.31 1.63 0.00", "Si 1.16 1.63 2.00", "Si 1.16 1.63 -2.00", "Si -1.15 -1.64 2.00", "Si -1.15 -1.64 -2.00", "Si 2.32 -1.64 0.00"]}}, "run_times": ["r²SCAN relaxation of the host alone in the dipole's cell, with a search for lower electronic states, in our DFT code (576 atoms): 301 s on 32 vCPUs (AMD EPYC).", "a search of a defect's sites and shapes, with the learned potential PET-MAD, 2 runs (576 atoms): 355 to 471 s each on 16 vCPUs (AMD EPYC, Intel Xeon).", "r²SCAN relaxation of the defect in the dipole's cell, with a search for lower electronic states, in our DFT code, 12 runs (577 atoms): 26 to 61 s each on one H100.", "relaxations with a learned potential, and not DFT, 12 runs (577 atoms): 4 to 19 s each on one shared H100.", "HSE06 single point of the defect in the dipole's cell, with a search for lower electronic states, in our DFT code, 3 runs (577 atoms): 47 to 371 s each on one H100.", "HSE06 single point of the host alone in the dipole's cell, with a search for lower electronic states, in our DFT code (576 atoms): 44 s on one H200.", "r²SCAN relaxation of carriers that the clean core traps, in the dipole's cell, with a search for lower electronic states, in our DFT code, 2 runs (576 atoms): 362 to 719 s each on 32 vCPUs (AMD EPYC).", "dielectric-dependent r²SCAN hybrid single point of the defect in the dipole's cell, with a search for lower electronic states, in our DFT code (577 atoms): 72 s on one H100.", "dielectric-dependent r²SCAN hybrid single point of the host alone in the dipole's cell, with a search for lower electronic states, in our DFT code (576 atoms): 59 s on one H200.", "r²SCAN relaxation of the host alone in the perfect supercell, with a search for lower electronic states, in our DFT code (576 atoms): 321 s on 32 vCPUs (AMD EPYC).", "r²SCAN relaxation of the defect in the perfect supercell, with a search for lower electronic states, in our DFT code, 7 runs (577 atoms): 25 to 145 s each on one H100.", "HSE06 single point of the defect in the perfect supercell, with a search for lower electronic states, in our DFT code, 3 runs (577 atoms): 47 to 63 s each on one H100.", "HSE06 single point of the host alone in the perfect supercell, with a search for lower electronic states, in our DFT code (576 atoms): 47 s on one H100.", "dielectric-dependent r²SCAN hybrid single point of the defect in the perfect supercell, with a search for lower electronic states, in our DFT code (577 atoms): 62 s on one H100.", "dielectric-dependent r²SCAN hybrid single point of the host alone in the perfect supercell, with a search for lower electronic states, in our DFT code (576 atoms): 56 s on one H200."]}